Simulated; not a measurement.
{"property": "binding energies and charge levels of a defect pair", "host": "4H-SiC", "formula": "SiC", "space_group": "P6_3mc", "defect": "a vacancy of Si next to an interstitial O", "symbol": "v_Si–O_i", "method": "The defects' values and the gaps are calculated by DFT, and not measured. The main ones are the hybrid HSE06's, with r²SCAN's beside them where those were obtained. The program is the DFT code (and for some runs version 0.2.0), a plane-wave PAW code, at 420 eV, with one mean-value k-point in each supercell. In every functional the cell is held at r²SCAN's lattice, and the host's sites and the distances between them are r²SCAN's. At each charge r²SCAN relaxed many starts in the small cell (sites, bonds made or broken, spins and random moves), and the best of those in the main cell. HSE06 then relaxed the best few at the charges that might be stable, with further starts where a carrier might settle on one atom. In the main cell the lowest states' energies add r²SCAN's change from that k-point to a 2×2×2 mesh. Charged cells have Kumagai and Oba's correction (Phys. Rev. B 89, 195205), by our own code, with the static permittivity. Band edges are the perfect crystal's in the same functional, a hybrid's from a coarse mesh plus r²SCAN's change to a fine one, and they aren't shifted to the measured gap. As a check of the size, r²SCAN's lowest structures were relaxed again in the large cell. There is no spin–orbit coupling, dispersion term or vibrational energy. Each run's spin is collinear and fixed. Open shells with no net spin were tried only on dangling bonds in a covalent crystal, or where some moments had turned over by themselves. Holes on separate anions were mostly tried only with parallel spins, so their net spin is undecided.", "known_error": "Against 60 measured levels of pairs, most of them in Si and none a deep one in an oxide, this method's HSE06 missed by 0.09 eV on average and by at most 0.42, so close levels or spins may be in the wrong order, and 14 of the 60 came out metastable or at or beyond a band's edge. Against 18 measured binding energies HSE06 missed by 0.21 eV on average and by at most 0.74, nearly always binding too strongly. Other functionals' values weren't checked against measurements. Levels in wide-gap oxides and nitrides are probably less sure, since they move with the share of exact exchange. The large cell moved about 95% of r²SCAN's levels and bindings by 0.09 eV or less, though it tends to move a layered host's further. Searching 61 defects again, with three times the random moves, found a lower state in HSE06 for 5 of them, by 0.2 to 0.5 eV, and at 7 of 183 stable charges.", "definitions": "The two parts are nearest neighbours of their kinds of site, and an interstitial lies beside its partner or on an atom beside it. A binding energy is the separate parts' energy less the pair's, so it's positive where they attract. At a fixed charge the parts share it in the cheapest way that their counted states allow, which may leave a hole (h⁺) or an electron (e⁻) to the crystal. At a given Fermi level each has its own stable charge, and electrons come and go at that level. A neutral defect is the lowest of its neutral state and its charged ones with their carriers given to the crystal, at the band's edge or self-trapped. Each charge has the lowest sites, shape and spin that were found for it, so a level may join states on unlike sites. Levels are thermodynamic. Stable charges, structures and unlabelled values are HSE06's. A level at or just beyond an edge is of a localised state, and may lie inside the real gap, above all where HSE06's is too narrow. Another functional's values are for the same charges, from its own valence band, and may lie outside its own gap. They're left out where no such state was obtained in it, or its lowest isn't counted. A state isn't counted if a carrier has over 30% of its weight spread on the far half of the atoms, so shallow, hydrogen-like levels are missing, and such a donor or acceptor shows as charged across the gap. Nor is one in which the host breaks down at an extreme charge, by joining its anions with more holes than the parts bring or by further atoms leaving their sites, though most that have a milder charge's shape do count, as do most pairs with v_O at +2. Such states weren't searched in full. A state's energy is its cell's less the perfect cell's, with its electrons exchanged at the valence band's top and no reservoir for its atoms. Its nearest atoms are in Å from its middle. An atom's moment is the spin in its share of the cell, which can be a neighbour's dangling bond's. A small v is a vacancy.", "notes_with_values_in_HSE06_unless_they_name_another_method": ["Some of these results are doubtful; see the notes after them."], "band_gap_eV": {"HSE06": 3.14, "r2SCAN": 2.6}, "binding_energies": {"at_fixed_charge": [{"reaction": "v_Si(0) + O_i(+1) → v_Si–O_i(+1)", "binding_eV": {"HSE06": 3.67, "r2SCAN": 3.37, "r2SCAN_in_the_large_cell": 3.33}}, {"reaction": "v_Si(0) + O_i(0) → v_Si–O_i(0)", "binding_eV": {"HSE06": 3.35, "r2SCAN": 3.2, "r2SCAN_in_the_large_cell": 3.19}}, {"reaction": "v_Si(-1) + O_i(0) → v_Si–O_i(-1)", "binding_eV": {"HSE06": 2.62, "r2SCAN": 2.41, "r2SCAN_in_the_large_cell": 2.43}}, {"reaction": "v_Si(-2) + O_i(0) → v_Si–O_i(-2)", "binding_eV": {"HSE06": 2.41, "r2SCAN": 2.19, "r2SCAN_in_the_large_cell": 2.26}}], "by_fermi_level_in_HSE06": [{"fermi_level": "the valence band's top", "reaction": "v_Si(0) + O_i(+1) → v_Si–O_i(+1)", "doubt": "Undecided, since in HSE06 it would move by +1.4 eV with the rearranged states that aren't counted.", "binding_eV": {"HSE06": 3.67}}, {"fermi_level": "mid-gap", "reaction": "v_Si(-1) + O_i(0) → v_Si–O_i(0) + e⁻", "binding_eV": {"HSE06": 3.07}}, {"fermi_level": "the conduction band's bottom", "reaction": "v_Si(-4) + O_i(-2) → v_Si–O_i(-2) + 4 e⁻", "binding_eV": {"HSE06": 0.63}}], "between_neutral_defects_in_HSE06": {"binding_eV": {"HSE06": 3.35}, "with_their_carriers_in_the_crystal": []}}, "stable_charges_in_HSE06": [1, 0, -1, -2], "charge_transition_levels": [{"transition": "(+1/0)", "above_valence_band_eV": {"HSE06": 0.7, "r2SCAN": 0.24, "r2SCAN_in_the_large_cell": 0.24}, "below_conduction_band_in_HSE06_eV": 2.44}, {"transition": "(0/-1)", "above_valence_band_eV": {"HSE06": 2.02, "r2SCAN": 1.69, "r2SCAN_in_the_large_cell": 1.66}, "below_conduction_band_in_HSE06_eV": 1.12}, {"transition": "(-1/-2)", "above_valence_band_eV": {"HSE06": 2.64, "r2SCAN": 2.26, "r2SCAN_in_the_large_cell": 2.2}, "below_conduction_band_in_HSE06_eV": 0.5}], "parts_alone": {"v_Si": {"stable_charges_in_HSE06": [0, -1, -2, -3, -4], "charge_transition_levels": [{"transition": "(0/-1)", "above_valence_band_eV": {"HSE06": 1.3, "r2SCAN": 0.9, "r2SCAN_in_the_large_cell": 0.9}, "below_conduction_band_in_HSE06_eV": 1.84}, {"transition": "(-1/-2)", "above_valence_band_eV": {"HSE06": 2.42, "r2SCAN": 2.03, "r2SCAN_in_the_large_cell": 2.03}, "below_conduction_band_in_HSE06_eV": 0.72}, {"transition": "(-2/-3)", "above_valence_band_eV": {"HSE06": 2.69, "r2SCAN": 2.34, "r2SCAN_in_the_large_cell": 2.35}, "below_conduction_band_in_HSE06_eV": 0.45}, {"transition": "(-3/-4)", "above_valence_band_eV": {"HSE06": 3.11, "r2SCAN": 2.77, "r2SCAN_in_the_large_cell": 2.73}, "below_conduction_band_in_HSE06_eV": 0.03}], "levels_at_or_just_beyond_an_edge_in_HSE06": [{"transition": "(+1/0)", "above_valence_band_eV": {"HSE06": 0.0, "r2SCAN": -0.17}, "below_conduction_band_in_HSE06_eV": 3.14}]}, "O_i": {"stable_charges_in_HSE06": [1, 0, -2], "charge_transition_levels": [{"transition": "(+1/0)", "above_valence_band_eV": {"HSE06": 0.37, "r2SCAN": 0.06, "r2SCAN_in_the_large_cell": 0.1}, "below_conduction_band_in_HSE06_eV": 2.77}, {"transition": "(0/-2)", "above_valence_band_eV": {"HSE06": 2.49, "r2SCAN": 2.01, "r2SCAN_in_the_large_cell": 2.01}, "below_conduction_band_in_HSE06_eV": 0.65}], "levels_of_metastable_charges_between": [{"transition": "(-1/-2)", "above_valence_band_eV": {"HSE06": 1.64, "r2SCAN": 1.19}, "below_conduction_band_in_HSE06_eV": 1.5}]}}, "states": [{"method": "HSE06, with r²SCAN's change to the finer mesh in its energy", "charge": 2, "stable_for_fermi_levels_eV": null, "net_spin_μB": 0, "structure": "One O lies 0.31 Å from a 4-fold site of Si, with 3 C at 1.66 to 1.69 Å.", "energy_eV": {"HSE06": 77.157}, "of_which_Kumagai_Oba_correction_eV": 0.504}, {"method": "HSE06, with r²SCAN's change to the finer mesh in its energy", "charge": 1, "stable_for_fermi_levels_eV": [0.0, 0.7], "net_spin_μB": 1, "structure": "One O lies 0.42 Å from a 4-fold site of Si, with 3 C at 1.65 Å. Its largest moments, in μB, are 0.70 on C.", "energy_eV": {"HSE06": 76.914}, "of_which_Kumagai_Oba_correction_eV": 0.098, "nearest_atoms": ["O 0.00 0.00 0.00", "C -1.41 0.52 -0.68", "C 1.41 0.52 -0.68", "C 0.00 -0.29 1.63", "C 0.00 -2.45 -0.86"], "next_state_found": {"method": "HSE06, with r²SCAN's change to the finer mesh in its energy", "higher_by_eV": {"HSE06": 0.08}, "net_spin_μB": 1, "structure": "One O lies 0.34 Å from a 4-fold site of Si, with 3 C at 1.62 to 1.63 Å. Its largest moments, in μB, are 0.69 on C."}}, {"method": "HSE06, with r²SCAN's change to the finer mesh in its energy", "charge": 0, "stable_for_fermi_levels_eV": [0.7, 2.02], "net_spin_μB": 0, "structure": "One O lies 0.48 Å from a 4-fold site of Si, with 2 C at 1.52 Å. Its largest moments, in μB, are 0.67 on C and -0.67 on C. With opposed moments it may be a broken-symmetry stand-in, in which case the true spin state and the gaps to other spins may differ.", "energy_eV": {"HSE06": 77.61}, "of_which_Kumagai_Oba_correction_eV": 0, "nearest_atoms": ["O 0.00 0.00 0.00", "C 1.36 0.57 -0.38", "C -1.36 0.57 -0.38", "C -0.01 -2.42 -0.42", "C 0.00 -0.38 2.45"], "next_state_found": {"method": "HSE06, with r²SCAN's change to the finer mesh in its energy", "higher_by_eV": {"HSE06": 0.05}, "net_spin_μB": 2, "structure": "One O lies 0.49 Å from a 4-fold site of Si, with 2 C at 1.52 Å. Its largest moments, in μB, are 0.70 on C, 0.70 on C and 0.15 on O."}}, {"method": "HSE06, with r²SCAN's change to the finer mesh in its energy", "charge": -1, "stable_for_fermi_levels_eV": [2.02, 2.64], "net_spin_μB": 1, "structure": "One O lies 0.69 Å from a 4-fold site of Si, with 2 C at 1.51 Å. Its largest moments, in μB, are 0.67 on C.", "energy_eV": {"HSE06": 79.63}, "of_which_Kumagai_Oba_correction_eV": 0.24, "nearest_atoms": ["O 0.00 0.00 0.00", "C -1.36 0.64 -0.09", "C 1.36 0.65 -0.08", "C 0.00 -2.38 -0.10", "Si 1.52 0.60 -1.96", "Si -1.52 0.60 -1.96"], "next_state_found": {"method": "HSE06", "higher_by_eV": {"HSE06": 0.47}, "net_spin_μB": 1, "structure": "One O lies 0.54 Å from a 4-fold site of Si, with 1 C at 1.40 Å. Its largest moments, in μB, are 0.57 on C, 0.56 on C, -0.51 on C and 0.19 on O. With opposed moments it may be a broken-symmetry stand-in, in which case the true spin state and the gaps to other spins may differ."}}, {"method": "HSE06, with r²SCAN's change to the finer mesh in its energy", "charge": -2, "stable_for_fermi_levels_eV": [2.64, 3.14], "net_spin_μB": 0, "structure": "One O lies 0.64 Å from a 4-fold site of Si, with 2 C at 1.50 Å.", "energy_eV": {"HSE06": 82.272}, "of_which_Kumagai_Oba_correction_eV": 0.813, "nearest_atoms": ["O 0.00 0.00 0.00", "C 0.38 -1.35 -0.53", "C -0.98 1.00 -0.53", "C 0.55 0.32 2.40", "Si -1.05 -2.36 0.16", "Si -2.57 0.27 0.15"], "next_state_found": {"method": "HSE06", "higher_by_eV": {"HSE06": 0.4}, "net_spin_μB": 2, "structure": "One O lies between the sites, with 1 C at 1.43 Å and 1 Si at 1.93 Å. A 4-fold site of Si is empty, 1.11 Å from the O. Its largest moments, in μB, are 0.64 on C, 0.61 on C and 0.22 on O."}}, {"method": "HSE06, with r²SCAN's change to the finer mesh in its energy", "charge": -3, "stable_for_fermi_levels_eV": null, "net_spin_μB": 1, "structure": "One O lies between the sites, with 1 C at 1.43 Å and 1 Si at 1.80 Å. A 4-fold site of Si is empty, 1.20 Å from the O. Its largest moments, in μB, are 0.64 on C and 0.10 on O.", "energy_eV": {"HSE06": 85.694}, "of_which_Kumagai_Oba_correction_eV": 1.683}, {"method": "HSE06, with r²SCAN's change to the finer mesh in its energy", "charge": -4, "stable_for_fermi_levels_eV": null, "net_spin_μB": 0, "structure": "One O lies between the sites, with 1 C at 1.43 Å and 1 Si at 1.74 Å. A 4-fold site of Si is empty, 1.25 Å from the O.", "energy_eV": {"HSE06": 89.214}, "of_which_Kumagai_Oba_correction_eV": 2.912}], "search": {"charges_tried": [-4, -3, -2, -1, 0, 1, 2, 3, 4], "r2SCAN_relaxations_in_the_small_cell": 517, "r2SCAN_relaxations_in_the_main_cell": 94, "HSE06_relaxations": 37}, "host_crystal": {"lattice": "relaxed in r²SCAN", "primitive_cell_Å": ["3.0775 0.0000 0.0000", "-1.5388 2.6652 0.0000", "0.0000 0.0000 10.0765"], "atoms_Å": ["Si 0.0000 0.0000 10.0762", "Si 0.0000 0.0000 5.0380", "Si 0.0000 1.7768 2.5194", "Si 1.5388 0.8884 7.5577", "C 0.0000 0.0000 1.8885", "C 0.0000 0.0000 6.9268", "C 0.0000 1.7768 4.4143", "C 1.5388 0.8884 9.4526"], "static_permittivity_in_r2SCAN_xx_yy_zz": [9.7, 9.7, 10.4], "supercells": {"small": {"atoms": 96, "nearest_image_Å": 10.7}, "main": {"atoms": 160, "nearest_image_Å": 12.3, "matrix": [[0, 4, 0], [2, -1, -1], [-5, -2, 0]], "k_point": [0.188, 0.145, 0.25]}, "large": {"atoms": 320, "nearest_image_Å": 15.9}}}, "notes_on_the_results": {"notes_with_values_in_HSE06_unless_they_name_another_method": ["v_Si–O_i(0) is metastable: in r²SCAN the same atoms are 3.64 eV lower as another defect, which isn't counted and wasn't itself searched. There: One C lies 0.74 Å from a 4-fold site of Si, with 3 C at 1.60 Å. One O lies 0.32 Å from a 4-fold site of C, with 3 Si at 1.83 to 1.84 Å. Those two atoms are 2.96 Å apart.", "v_Si–O_i(0) has another spin within 0.1 eV, so its spin is undecided.", "v_Si–O_i(-2) is metastable: in r²SCAN the same atoms are 1.02 eV lower as another defect, which isn't counted and wasn't itself searched. There: One C lies 0.80 Å from a 4-fold site of Si, with 3 C at 1.61 to 1.62 Å. One O lies 0.73 Å from a 4-fold site of C, with 2 Si at 1.62 to 1.70 Å. Those two atoms are 2.77 Å apart.", "In r²SCAN, at some Fermi levels, the atoms of v_Si–O_i are lower as another defect of charge +2, which isn't counted. There: One O lies 0.35 Å from a 4-fold site of C, with 3 Si at 1.84 Å. One C lies 0.50 Å from a 4-fold site of Si, with 3 C at 1.52 Å. Those two atoms are 2.74 Å apart.", "v_Si–O_i(+2) has a state in which atoms of the host have joined or left their sites to take the further holes, which isn't counted. It would lie under the less positive charges for a Fermi level below 1.39 eV.", "v_Si–O_i(+4) has a state in which atoms of the host have joined or left their sites to take the further holes, which isn't counted. It would lie under the less positive charges for a Fermi level below 0.50 eV.", "v_Si(+1) is metastable: in r²SCAN the same atoms are 1.97 eV lower as another defect, which isn't counted and wasn't itself searched. There: One C lies 0.46 Å from a 4-fold site of Si, with 3 C at 1.57 to 1.58 Å. A 4-fold site of C is empty, 2.35 Å from the C. Its largest moments, in μB, are 0.59 on C.", "v_Si(0) has another spin within 0.1 eV, so its spin is undecided.", "v_Si(-4) has a charge correction of 3.2 eV, so its energy is less sure.", "In r²SCAN, at some Fermi levels, the atoms of v_Si are lower as another defect of charge +2, which isn't counted. There: One C lies 0.48 Å from a 4-fold site of Si, with 3 C at 1.53 to 1.54 Å. A 4-fold site of C is empty, 2.36 Å from the C.", "v_Si(+3) has a state in which atoms of the host have joined or left their sites to take the further holes, which isn't counted. It would lie under the less positive charges for a Fermi level below 0.23 eV."]}, "run_times": ["search of many r²SCAN relaxations, four at a time, in the small cell, 15 runs (95 to 97 atoms): 460 to 1,639 s each on 16 vCPUs (AMD EPYC).", "r²SCAN relaxation, in the main cell, 95 runs: 27 to 178 s each on 8 vCPUs (AMD EPYC, Intel Xeon).", "HSE06 band edges, in the primitive cell (8 atoms): 8 s on 32 vCPUs (AMD EPYC).", "r²SCAN band edges, in the primitive cell, 2 runs (8 atoms): 6 to 10 s each on 32 vCPUs (AMD EPYC).", "HSE06 relaxation, in the main cell, 38 runs: 5 to 16 s each on one H100.", "r²SCAN single point, in the main cell on 2×2×2 k-points, 39 runs: 35 to 127 s each on 16 vCPUs (AMD EPYC).", "r²SCAN single point, in the main cell, 14 runs: 16 to 63 s each on 8 vCPUs (AMD EPYC).", "r²SCAN relaxation, in the large cell: 31 s on 32 vCPUs (AMD EPYC).", "r²SCAN relaxation, in the large cell, 4 runs: 4 to 10 s each on one H100."]}